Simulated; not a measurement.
{"material": "amorphous Si₅₅Al₄₅ oxynitride with 40% N", "family": "silicate glasses and oxynitrides", "design": {"base": "Si", "second": "Al", "second_percent": 45, "third": null, "third_percent": 0, "fourth": null, "fourth_percent": 0, "nitrogen": 40}, "nominal_atomic_percent": {"Al": 18.15, "N": 23.87, "O": 35.8, "Si": 22.18}, "method": "One cell of this glass, which learned potentials quenched from the melt and DFT then relaxed. One cell's values scatter about the glass's. Springs kept the hot anions from pairing. So fast a quench leaves more disorder than a real glass has, and the composition may really crystallise or unmix. VASP then calculated the cells in r²SCAN+rVV10 at one k-point, without spin. A cell counts as relaxed if no force is over 0.15 eV/Å. A learned potential proposes how the ions follow a strain or a field, and directions in which it slides are pinned. That can leave one cell's modulus a fifth too high. The moduli are Voigt's averages, an upper bound. Neighbours are counted within 1.32 times the cation's usual distance to its three nearest anions, and their means are over the cations. The mean bond length averages each kind of bond's median. The formation energy is from the elements' crystals and molecules, whose runs had their own cutoff and k-meshes, with no correction. The electrons' responses are plain r²SCAN's. The spectrum is of independent electrons on a finer mesh, with the empty bands raised by HSE06's shift. Tauc's line is fitted where α is 30,000 to 200,000 per cm, and no gap is given where it ends well below the cells' lowest transitions. The index is at 633 nm, from ε∞ in a finite field, with that spectrum's dispersion.", "check_against_measurements": {"summary": "Against measurements on dense films and bulk glasses of oxides and oxynitrides, this method's mean error, and its root-mean-square error in a change, were: density 1% low and 5% (45 cases); Young's modulus 18% low and 21% (29 cases); index 1% high and 3% (34 cases); dielectric constant κ 3% low and 37% (76 cases); Tauc gap 13% low and 23% (31 cases, and 1 with no value). Over amorphous materials of all sorts, they were 1% high and 2% for 50 bond lengths, and 1% high and 13% for 53 coordination numbers. No formation energy or thermal conductivity was compared.", "properties": {"density": {"bar": "met", "least_change_taken_as_resolved": "12%"}, "Young's modulus": {"bar": "missed, with an error in a change of 21% (23% among films), against a bar of 11% and 64% for predicting no change", "least_change_taken_as_resolved": "26%"}, "refractive index": {"bar": "missed, with an error in a change of 4.1% among films, against a bar of 3.5% and 19% for predicting no change", "least_change_taken_as_resolved": "7%"}, "dielectric constant κ": {"bar": "missed, with an error in a change of 37% (45% among films), against a bar of 15% and 90% for predicting no change", "least_change_taken_as_resolved": "57%"}, "Tauc gap": {"bar": "missed, with an error in a change of 23%, against a bar of 9% and 39% for predicting no change", "least_change_taken_as_resolved": "26%"}, "mean bond length": {"bar": "missed, with an error in a change of 2.7% among films, against a bar of 2% and 22% for predicting no change", "least_change_taken_as_resolved": "4%"}, "mean coordination number": {"bar": "missed, with an error in a change of 13% (15% among films), against a bar of 10% and 69% for predicting no change", "least_change_taken_as_resolved": "17%"}}}, "atoms_in_the_cell": {"Al": 18, "N": 24, "O": 35, "Si": 22}, "density_g_per_cm3": 2.867, "youngs_modulus_gpa": 161.458, "mean_coordination": 4.25, "mean_bond_length_angstrom": 1.779, "formation_energy_ev_per_atom": -2.206, "static_dielectric_constant": 7.102, "refractive_index": 1.767, "tauc_gap_ev": 5.053, "bulk_modulus_gpa": 109.27, "shear_modulus_gpa": 64.391, "electronic_dielectric_constant": 3.059, "hse06_gap_between_levels_at_gamma_ev": 3.719, "failures": [], "structure_from_the_learned_potential": {"cubic_cell_side_angstrom": 10.516, "positions_angstrom": {"Al": [[7.183, 1.229, 1.988], [9.794, 0.435, 5.318], [8.384, 8.32, 9.153], [2.764, 0.004, 4.132], [7.322, 0.02, 7.565], [0.609, 7.121, 8.174], [2.291, 4.98, 6.101], [9.182, 5.702, 10.256], [8.768, 0.144, 0.043], [8.501, 2.995, 9.942], [4.264, 6.134, 4.488], [7.806, 2.549, 4.37], [5.192, 3.496, 5.806], [0.021, 3.562, 5.376], [4.697, 1.057, 7.568], [0.602, 7.232, 1.028], [5.342, 8.696, 8.196], [0.59, 4.062, 8.196]], "N": [[2.521, 6.847, 5.114], [4.971, 2.457, 10.08], [1.375, 6.255, 2.388], [5.702, 0.058, 8.791], [8.025, 2.883, 2.584], [4.041, 4.809, 5.701], [5.564, 0.445, 1.427], [8.774, 9.337, 5.632], [5.207, 7.669, 9.671], [8.189, 8.925, 0.37], [8.086, 8.067, 3.206], [0.464, 0.586, 6.874], [5.471, 4.899, 9.857], [9.712, 2.168, 4.36], [9.927, 1.633, 9.654], [1.426, 3.293, 6.609], [7.027, 3.466, 5.683], [8.484, 1.476, 7.037], [7.447, 1.508, 0.057], [8.85, 10.04, 8.657], [1.754, 8.408, 7.616], [3.099, 4.128, 1.083], [2.929, 0.762, 7.349], [4.584, 10.114, 3.98]], "O": [[2.284, 9.473, 5.516], [5.79, 3.918, 1.831], [0.792, 8.984, 1.021], [9.022, 0.673, 1.922], [10.453, 7.467, 4.36], [2.818, 10.242, 2.299], [9.348, 6.69, 1.285], [5.033, 2.855, 7.539], [9.677, 4.313, 9.295], [2.898, 6.831, 0.493], [9.415, 7.543, 7.715], [6.752, 6.684, 1.175], [5.934, 0.3, 6.339], [4.714, 2.028, 4.987], [8.118, 4.428, 0.584], [1.711, 0.936, 0.304], [7.085, 8.504, 7.583], [0.166, 2.704, 1.482], [1.277, 5.619, 7.555], [4.307, 8.268, 6.849], [10.376, 10.024, 3.876], [7.334, 3.434, 8.488], [5.758, 7.02, 4.46], [3.996, 5.957, 2.817], [0.85, 4.982, 4.753], [1.501, 3.226, 9.456], [6.961, 0.99, 3.933], [8.024, 6.731, 5.59], [7.758, 6.552, 9.395], [9.465, 3.949, 6.766], [2.007, 1.424, 4.775], [7.591, 5.373, 3.29], [4.621, 8.427, 1.731], [3.15, 9.36, 10.363], [0.178, 6.759, 9.839]], "Si": [[5.673, 3.503, 8.926], [2.828, 8.037, 6.256], [1.798, 10.004, 7.117], [1.156, 6.461, 4.037], [4.588, 9.926, 2.311], [9.6, 2.104, 2.549], [8.046, 3.151, 6.957], [0.822, 2.242, 10.495], [9.716, 0.848, 8.113], [7.329, 4.349, 2.044], [2.868, 5.627, 1.746], [5.829, 0.982, 10.317], [9.43, 8.722, 4.127], [6.248, 6.403, 10.126], [5.565, 0.686, 4.768], [3.991, 8.009, 0.282], [8.356, 7.989, 6.533], [7.272, 6.777, 4.109], [4.634, 3.839, 0.631], [1.899, 1.742, 6.367], [8.046, 7.727, 1.521], [2.01, 9.988, 0.836]]}}, "structure_relaxed_by_dft": {"cubic_cell_side_angstrom": 10.501, "positions_angstrom": {"Al": [[7.182, 1.224, 1.984], [9.772, 0.436, 5.315], [8.382, 8.304, 9.14], [2.758, 0.002, 4.113], [7.313, 0.006, 7.557], [0.607, 7.115, 8.158], [2.293, 4.986, 6.1], [9.166, 5.695, 10.239], [8.761, 0.144, 0.043], [8.495, 2.995, 9.94], [4.259, 6.126, 4.489], [7.796, 2.547, 4.369], [5.192, 3.497, 5.807], [0.029, 3.56, 5.375], [4.702, 1.045, 7.556], [0.595, 7.223, 1.02], [5.335, 8.684, 8.174], [0.589, 4.06, 8.179]], "N": [[2.506, 6.828, 5.102], [4.955, 2.451, 10.068], [1.357, 6.238, 2.377], [5.704, 0.05, 8.783], [8.023, 2.882, 2.584], [4.053, 4.822, 5.727], [5.563, 0.435, 1.431], [8.759, 9.328, 5.618], [5.197, 7.655, 9.647], [8.17, 8.916, 0.367], [8.06, 8.067, 3.2], [0.465, 0.588, 6.866], [5.452, 4.891, 9.84], [9.708, 2.17, 4.364], [9.92, 1.633, 9.652], [1.444, 3.299, 6.599], [7.03, 3.484, 5.679], [8.461, 1.474, 7.033], [7.441, 1.512, 0.064], [8.838, 10.027, 8.648], [1.749, 8.402, 7.602], [3.073, 4.108, 1.089], [2.935, 0.757, 7.327], [4.575, 10.092, 3.978]], "O": [[2.277, 9.452, 5.493], [5.774, 3.9, 1.829], [0.785, 8.974, 1.005], [9.018, 0.676, 1.915], [10.429, 7.462, 4.35], [2.809, 10.206, 2.295], [9.33, 6.681, 1.285], [5.041, 2.837, 7.526], [9.675, 4.304, 9.294], [2.895, 6.811, 0.489], [9.409, 7.536, 7.694], [6.733, 6.671, 1.167], [5.933, 0.283, 6.332], [4.72, 2.027, 4.993], [8.109, 4.424, 0.589], [1.721, 0.941, 0.299], [7.078, 8.49, 7.572], [0.174, 2.707, 1.484], [1.273, 5.617, 7.541], [4.301, 8.255, 6.832], [10.363, 10.024, 3.865], [7.324, 3.435, 8.487], [5.741, 7.028, 4.453], [3.98, 5.941, 2.822], [0.836, 4.98, 4.749], [1.512, 3.227, 9.43], [6.955, 0.988, 3.927], [8.013, 6.718, 5.58], [7.748, 6.541, 9.374], [9.474, 3.924, 6.786], [2.014, 1.424, 4.76], [7.568, 5.373, 3.284], [4.614, 8.403, 1.726], [3.15, 9.346, 10.34], [0.166, 6.759, 9.821]], "Si": [[5.658, 3.497, 8.917], [2.819, 8.018, 6.243], [1.8, 9.994, 7.097], [1.141, 6.45, 4.024], [4.59, 9.9, 2.311], [9.599, 2.1, 2.556], [8.035, 3.147, 6.955], [0.833, 2.253, 10.483], [9.699, 0.851, 8.109], [7.313, 4.339, 2.044], [2.851, 5.61, 1.746], [5.821, 0.98, 10.308], [9.411, 8.72, 4.112], [6.235, 6.392, 10.103], [5.558, 0.675, 4.762], [3.987, 7.99, 0.273], [8.342, 7.982, 6.518], [7.256, 6.776, 4.102], [4.611, 3.829, 0.635], [1.913, 1.749, 6.351], [8.027, 7.718, 1.516], [2.011, 9.976, 0.83]]}}, "run_times": ["melt and quench on the learned potential PET-MAD-S 1.6 (with VASP's single points, to correct its pressure), 6 runs (99 to 104 atoms): 6,398 to 10,932 s each on 4 vCPUs (AMD EPYC).", "r²SCAN+rVV10 relaxation in VASP, 6 runs (99 to 104 atoms): 194 to 538 s each on 16 vCPUs (AMD EPYC, Intel Xeon).", "r²SCAN response to a field in VASP, 4 runs (99 to 104 atoms): 424 to 790 s each on 16 vCPUs (Intel Xeon).", "r²SCAN+rVV10 force constants in VASP, 4 runs (99 to 104 atoms): 339 to 2,121 s each on 16 vCPUs (AMD EPYC, Intel Xeon).", "r²SCAN+rVV10 elastic constants in VASP, 6 runs (99 to 104 atoms): 579 to 1,187 s each on 16 vCPUs (AMD EPYC, Intel Xeon).", "HSE06 levels in VASP, 4 runs (99 to 104 atoms): 89 to 169 s each on 16 vCPUs (AMD EPYC, Intel Xeon).", "r²SCAN optical spectrum in VASP, 4 runs (99 to 104 atoms): 203 to 734 s each on 16 vCPUs (AMD EPYC, Intel Xeon)."]}